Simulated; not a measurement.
{"formula": "YNi4Zn8", "space_group": "I4/mmm", "property": "plasma frequency and Fermi velocity", "method": {"name": "r²SCAN", "program": "The DFT code and BoltzTraP2 26.3.1", "known_error": "In our tests on 28 metals, its plasma frequencies missed the measured ones by 13% in the median and were mostly too high, most of all in the magnets Fe and FeSn, at 1.7 and 2.6 times the measured."}, "notes": ["BoltzTraP2 interpolated the bands from 1881 irreducible k-points. The sums over the Fermi surface are at 300 K, without spin–orbit coupling. The plasma frequency is Drude's, unscreened. All electrons are taken to have one mean free path λ, which isn't calculated. Correlations that make electrons heavier are left out."], "structure": {"cell": {"a": 8.459, "c": 4.984}, "sites": [["Y", "2a", 0, 0, 0], ["Ni", "8f", 0.25, 0.25, 0.25], ["Zn", "8i", 0.3435, 0, 0], ["Zn", "8j", 0.2758, 0.5, 0]], "relaxed_in": "r²SCAN", "starting_structure": "a calculated one from the Open Quantum Materials Database"}, "values": {"plasma_frequency_eV": 5.08, "rms_fermi_velocity_1e5_m_per_s": 5.38, "resistivity_times_mean_free_path_1e-16_ohm_m2": 10.7, "lowest_plasma_frequency_eV": 4.1, "highest_plasma_frequency_eV": 5.51, "resistivity_times_mean_free_path_along_best_axis_1e-16_ohm_m2": 9.39, "resistivity_times_mean_free_path_along_worst_axis_1e-16_ohm_m2": 14.8}, "ground_state": {"method": "r²SCAN", "program": "dft", "energy_above_hull_meV_per_atom": 15, "magnetic_order": "none"}, "notes_on_the_results": {"notes": ["The plasma frequency is 5.51 eV in the ab plane and 4.10 along c, with a root mean square of 5.08. On their own k-mesh, these sums have 0.47 states per eV and atom at the Fermi level.", "The resistivity times λ is 9.39 × 10⁻¹⁶ Ω m² in the ab plane and 14.8 along c, with a harmonic mean of 10.7."]}, "run_times": {"this_property": ["r²SCAN single point with band energies (13 atoms, 256 k-points, bands at 51 k-points): 22 s on 4 vCPUs (AMD EPYC).", "r²SCAN single point with band energies, 9 runs (13 atoms, 256 k-points): from 10 s (bands at 120 k-points) to 35 s (bands at 941 k-points) on 16 vCPUs (AMD EPYC), summing to 3.8 min.", "BoltzTraP2, band interpolation and Boltzmann transport, 5 runs (13 atoms, 6 bands): from 5 s (51 irreducible k-points) to 26 s (1,881 irreducible k-points) on 4 vCPUs (AMD EPYC), summing to 56 s.", "Together these used 65 vCPU-minutes."]}}